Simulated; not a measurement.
{"formula": "AgBiTe2", "space_group": "Pnma", "property": "Bader charges", "method": {"name": "r²SCAN+rVV10, with Bader's analysis of the density", "program": "our DFT code", "known_error": "In our tests on over 100 crystals, our DFT code's and VASP's mean charges of an element differed by 0.01 e in the median, and by about 0.3 e at most, in perchlorates, where our DFT code's match a calculation with all the electrons."}, "notes": ["A Bader charge is not an oxidation state: in a salt it's usually smaller, and in an alloy it also counts how the atoms share the space.", "Our own script averages the atoms' charges, and gives any maximum of the density on a bond between two like atoms of a non-metal or metalloid to those atoms.", "The values leave out spin–orbit coupling.", "The remaining notes are on the crystal's structure and ground state.", "The ground state's band edges weren't searched for again with spin–orbit coupling, so its gap with that may be too wide. The ground state's two gaps alone don't show whether spin–orbit coupling has inverted the bands.", "r²SCAN+rVV10 puts Cu's and Ag's filled d levels too high, so such a compound's gap is typically 0.6 to 1.1 eV too narrow, and can close.", "With spin–orbit coupling a gap in r²SCAN+rVV10 is usually too narrow, unless the bands are inverted, so it needn't be nearer the real one than the gap without."], "caution": "The crystal's structure or ground state is in some doubt; see the notes after the results.", "values": {"mean_charges_e": {"Ag": 0.19, "Bi": 0.8, "Te": -0.5}, "mean_basin_volumes_Å3": {"Ag": 24.3, "Bi": 27.1, "Te": 38.7}}, "structure": {"cell": {"a": 7.463, "b": 4.492, "c": 15.37}, "sites": [["Ag", "4c", 0.253, 0.25, 0.2072], ["Bi", "4c", 0.25, 0.25, 0.9827], ["Te", "4c", 0.0943, 0.25, 0.6149], ["Te", "4c", 0.4098, 0.25, 0.3678]], "relaxed_in": "r²SCAN+rVV10", "starting_structure": "a calculated one from the Alexandria database"}, "ground_state": {"method": "r²SCAN+rVV10", "program": "our DFT code", "energy_above_hull_meV_per_atom": 62, "magnetic_order": "none"}, "notes_on_the_results": {"notes": ["The remaining notes are on the crystal's structure and ground state.", "The crystal's relaxation moved far from the starting structure.", "Another structure of this formula, one from the Materials Project in space group R-3m, lies 49 meV per atom below the crystal."]}, "run_times": {"this_property": ["Our DFT code, r²SCAN+rVV10 single point with Bader charges (16 atoms, 80 k-points): 28 s on 16 vCPUs (Intel Xeon)."]}}